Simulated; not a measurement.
{"formula": "BaPt4Al6", "space_group": "P-6m2", "property": "relaxed structure and formation energy", "method": {"name": "r²SCAN", "program": "our DFT code", "known_error": "On alloys and other crystals with few anions or none in our tests, it missed measured formation enthalpies by 0.05 eV per atom and volumes by 1.5% on average. Its competing phases and elements may have used any of our builds. Put on one zero, their energies agreed within 0.13 meV per atom in nine of ten, but about one magnetic run in fifty ended in another state."}, "notes": ["A learned potential took the relaxation's first steps, and DFT finished it. No distortion of lower symmetry was looked for, except any that an order of spins or orbitals brings, so the crystal may be unstable against one.", "The values with spin–orbit coupling rest on a further run, with no atom moved. All the others leave it out. In our tests on six compounds, our DFT code and VASP differed by 0.01 eV per atom on average in the coupling's effect on the formation energy.", "The hull is built from a list of measured and predicted phases of these elements, in the same method. Most of those were relaxed by a learned potential and then loosely by DFT, which in a few left the potential's cell as it was.", "In our tests the cohesive energies of 22 transition metals missed by 0.4 eV per atom on average, and a compound carries its elements' errors in proportion.", "The states at the Fermi level are averaged over about 0.1 eV.", "A label such as Pt1 counts that element's sites, in the structure's order.", "The formation energy is relative to bcc Ba, fcc Pt and fcc Al.", "Our list of phases has no other structure of this formula, so none was compared."], "structure": {"cell": {"a": 7.352, "c": 4.124}, "sites": [["Ba", "1a", 0, 0, 0], ["Pt", "1c", "1/3", "2/3", 0], ["Pt", "3k", 0.7948, 0.2052, 0.5], ["Al", "3j", 0.5336, 0.4664, 0], ["Al", "3k", 0.2042, 0.7958, 0.5]], "relaxed_in": "r²SCAN", "before_relaxation": {"source": "a guess, made by putting other elements into a known structure and scaling its cell", "space_group": "P-6m2", "cell": {"a": 7.385, "c": 4.167}, "sites": [["Ba", "1a", 0, 0, 0], ["Pt", "1c", "1/3", "2/3", 0], ["Pt", "3k", 0.794, 0.206, 0.5], ["Al", "3j", 0.5348, 0.4652, 0], ["Al", "3k", 0.2002, 0.7998, 0.5]]}}, "values": {"formation_energy_eV_per_atom": -0.972, "energy_above_hull_meV_per_atom": 47, "cohesive_energy_eV_per_atom": 5.18, "band_gap_eV": 0.0, "states_at_fermi_level_per_eV_per_atom": 0.34, "unenhanced_sommerfeld_coefficient_mJ_per_K2_per_mol_of_atoms": 0.8, "density_g_per_cm3": 9.28, "volume_Å3_per_atom": 17.55, "magnetic_order": "none", "formation_energy_with_spin_orbit_eV_per_atom": -0.959, "band_gap_with_spin_orbit_eV": 0.0, "states_at_fermi_level_with_spin_orbit_per_eV_per_atom": 0.35, "dimensions_of_bonding": 3, "is_polar": false, "nearest_neighbours_Å": {"Pt–Al": 2.55, "Ba–Al": 3.32}, "neighbours": {"Ba": "12 Al (6 at 3.32 and 6 at 3.70 Å) and 6 Pt at 3.33 Å", "Pt1": "9 Al (3 at 2.55 and 6 at 2.64 Å)", "Pt2": "6 Al (2 at 2.61 and 4 at 2.65 Å), 2 Pt at 2.83 Å and 2 Ba at 3.33 Å", "Al1": "5 Pt (1 at 2.55 and 4 at 2.65 Å), 6 Al (2 at 2.94 and 4 at 3.04 Å) and 2 Ba at 3.70 Å", "Al2": "4 Pt (2 at 2.61 and 2 at 2.64 Å), 6 Al (2 at 2.85 and 4 at 3.04 Å) and 2 Ba at 3.32 Å"}, "lowest_mixture_of_other_formulas": [{"formula": "BaPt2Al3", "space_group": "Cmcm", "share_of_atoms": 0.545, "formation_energy_eV_per_atom": -0.967, "structure_is_from": "Alexandria"}, {"formula": "Pt2Al3", "space_group": "P-3m1", "share_of_atoms": 0.455, "formation_energy_eV_per_atom": -1.083, "structure_is_from": "the Materials Project"}], "energy_above_that_mixture_meV_per_atom": 47}, "notes_on_the_results": {"notes": ["No lower state came from starting with parallel spins."]}, "run_times": {"relaxation_and_ground_state": ["The learned potential PET-MAD, first guess at the structure, which DFT may not use (11 atoms): 12 s on 4 vCPUs (AMD EPYC).", "Our DFT code, r²SCAN single point, 5 runs (11 atoms): from 9 s (225 k-points, light settings) to 20 s (588 k-points) on 4 vCPUs (AMD EPYC), summing to 69 s.", "Our DFT code, r²SCAN relaxation (11 atoms, 225 k-points, 5 steps): 18 s on 4 vCPUs (AMD EPYC).", "Our DFT code, r²SCAN single point with band energies (11 atoms, 270 k-points, bands at 120 k-points): 15 s on 16 vCPUs (AMD EPYC).", "Our DFT code, r²SCAN single point with density of states (11 atoms, 112 k-points, 896-point k-mesh for the density of states): 23 s on 4 vCPUs (AMD EPYC).", "Our DFT code, r²SCAN+SOC single point with density of states (11 atoms, 112 k-points, 896-point k-mesh for the density of states): 16 s on 16 vCPUs (AMD EPYC).", "Together these used 16 vCPU-minutes."]}}